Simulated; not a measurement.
{"formula": "CeAgI6", "space_group": "P-1", "property": "band gap", "method": {"name": "HSE06, without phonons or spin–orbit coupling", "program": "dft", "known_error": "We have no test on such magnets, and in our tests on 44 magnetic insulators of 3d metals HSE06 missed the measured gap by 0.7 eV on average."}, "notes": ["Whether the gap is direct is judged in the zone of the magnetic cell, which is twice as large as the crystal's primitive cell and folds its bands.", "Spin–orbit coupling, which is left out, may narrow or close this gap.", "In our tests on 207 iodides, it took 0.2 eV off the gap in the median, and up to 0.5.", "HSE06 with spin–orbit coupling isn't set up here for magnets.", "The remaining notes are on the crystal's structure and ground state.", "r²SCAN leaves the 4f electron of trivalent Ce at the Fermi level, which can make an insulator a metal. A partly filled 4f shell has several states in r²SCAN, and a calculation can end in one that is up to 0.1 eV per atom above the lowest.", "Without a U, r²SCAN+rVV10 can turn an insulating oxide or halide with moments into a metal.", "r²SCAN+rVV10 can give a metal moments that are too large, or that the real one lacks, and can choose the wrong order."], "caution": "The crystal's structure or ground state is in some doubt; see the notes after the results.", "values": {"band_gap_eV": 0.47, "gap_type": "indirect", "least_direct_gap_eV": 0.52, "band_gap_with_spin_orbit_eV": null, "sizes_of_the_largest_moments_within_atomic_spheres_μB": {"Ag": 0.14}}, "structure": {"cell": {"a": 7.181, "b": 7.184, "c": 7.213, "alpha": 62.05, "beta": 87.21, "gamma": 80.16}, "sites": [["Ag", "1a", 0, 0, 0], ["Ce", "1d", 0.5, 0, 0], ["I", "2i", 0.2076, 0.0253, 0.3082], ["I", "2i", 0.2462, 0.3385, 0.65], ["I", "2i", 0.2843, 0.6749, 0.9845]], "relaxed_in": "r²SCAN+rVV10", "starting_structure": "a calculated one from the Alexandria database"}, "ground_state": {"method": "r²SCAN+rVV10", "program": "dft", "energy_above_hull_meV_per_atom": 79, "band_gap_eV": 0.0, "band_gap_with_spin_orbit_eV": 0.0, "magnetic_order": "antiferromagnetic"}, "notes_on_the_results": {"notes": ["The remaining notes are on the crystal's structure and ground state.", "The crystal's relaxation began in space group C2/m with 8 atoms in the primitive cell, and didn't keep that symmetry.", "Against the structure on which the magnetic orders were first compared, the lowest one's relaxation strains the crystal by up to 7.2% and shifts atoms by up to 0.33 Å.", "Spin–orbit coupling takes the ground state's density of states at the Fermi level from 0.24 to 0.34 per eV per atom."]}, "run_times": {"this_property": ["HSE06 single point with band energies, 3 runs (16 atoms, 18 k-points, spin-polarised): from 18 min to 59 min (both of those: bands at 14 k-points) on 32 vCPUs, summing to 2.2 h.", "PBEsol+U single point, 2 runs (16 atoms, 4 k-points, spin-polarised): 98 s to 2.9 min each on 4 vCPUs (Intel Xeon).", "PBEsol+U single point, 2 runs (16 atoms, 4 k-points, spin-polarised): 61 s to 3.1 min each on 16 vCPUs.", "PBEsol+U search for the lowest filling of the orbitals (16 atoms, 4 k-points, spin-polarised, light settings): 1.7 min on 4 vCPUs (Intel Xeon).", "Together these used 71 vCPU-hours."]}}